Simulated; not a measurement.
{"formula": "Cu2CdSnTe3S", "space_group": "Cm", "property": "a calculation that gave no result", "of": {"calculation": "a switching path"}, "method": {"name": "a switching path, for the crystal as relaxed in r²SCAN+rVV10", "program": "The DFT code for the ground state"}, "notes": ["The remaining notes are on the crystal's structure and ground state.", "The ground state's two gaps alone don't show whether spin–orbit coupling has inverted the bands.", "r²SCAN+rVV10 puts Cu's and Ag's filled d levels too high, so such a compound's gap is typically 0.6 to 1.1 eV too narrow, and can close."], "structure": {"cell": {"a": 8.544, "b": 8.569, "c": 7.3, "beta": 125.2}, "sites": [["Cu", "4b", 0, 0.2241, 0], ["Cd", "2a", 0.4687, 0, 0.4588], ["Sn", "2a", 0.0053, 0, 0.4693], ["Te", "2a", 0.6062, 0, 0.1873], ["Te", "4b", 0.1336, 0.25, 0.763], ["S", "2a", 0.101, 0, 0.2046]], "relaxed_in": "r²SCAN+rVV10", "starting_structure": "a calculated one from the Open Quantum Materials Database"}, "ground_state": {"method": "r²SCAN+rVV10", "program": "dft", "energy_above_hull_meV_per_atom": 32, "magnetic_order": "none"}, "notes_on_the_results": {"notes": ["The polarisation would be the change from a reference, a non-polar structure halfway to the reversed crystal, and each one that DFT was given couldn't be relaxed, or changed too far as it relaxed. The search found only far references, which take a large shear, or a shift of over 1.2 Å for some atom or 0.56 Å as a root mean square. A real crystal may well not switch by so long a route. Of three far references that were found, DFT was given only the one that a learned potential, PET-OMat, chose after relaxing each itself. No value here is the potential's."]}, "run_times": {"this_calculation": ["The learned potential PET-OMat, screening of polarisation-switching paths (8 atoms, 3 paths): 17 s on 4 vCPUs (AMD EPYC).", "r²SCAN+rVV10 relaxation, 4 runs (8 atoms): from 42 s (432 k-points, 8 steps) to 61 s (196 k-points, 8 steps) on 16 vCPUs, summing to 3.6 min.", "r²SCAN+rVV10 single point (8 atoms, 432 k-points): 17 s on 16 vCPUs (Intel Xeon).", "Together these used 63 vCPU-minutes."]}}